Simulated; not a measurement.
{"formula": "BeAsBr", "space_group": "Cmcm", "property": "relaxed structure and formation energy", "method": {"name": "r²SCAN+rVV10", "program": "dft", "known_error": "On layered crystals in our tests, it missed measured formation enthalpies by 0.08 eV per atom and volumes by 1.9% on average. Its competing phases and elements may have used any of our builds. Put on one zero, their energies agreed within 0.13 meV per atom in nine of ten, but about one magnetic run in fifty ended in another state."}, "notes": ["The hull is built from a list of measured and predicted phases of these elements, in the same method. Most of those were relaxed by a learned potential and then loosely by DFT, which in a few left the potential's cell as it was.", "The formation energy is relative to hcp Be, grey As and solid Br₂.", "Our list of phases has no other structure of this formula, so none was compared.", "The gap in r²SCAN+rVV10 is typically 20 to 30% too narrow, by our tests."], "values": {"formation_energy_eV_per_atom": -0.661, "energy_above_hull_meV_per_atom": 26, "cohesive_energy_eV_per_atom": 3.47, "band_gap_eV": 1.58, "gap_is_direct": true, "least_direct_gap_eV": 1.58, "density_g_per_cm3": 4.16, "volume_Å3_per_atom": 21.79, "magnetic_order": "none", "dimensions_of_bonding": 2, "is_polar": false, "nearest_neighbours_Å": {"Be–Br": 2.23, "Be–As": 2.25}, "neighbours": {"Be": "2 Br at 2.23 Å and 2 As at 2.25 Å [BeBr₂As₂ tetrahedron, angles 106 to 120°]", "As": "2 Be at 2.25 Å and 2 As at 2.41 Å", "Br": "2 Be at 2.23 Å (106° apart)"}, "shortest_distances_of_other_pairs_Å": {"Be–Be": 3.57}, "lowest_mixture_of_other_formulas": [{"formula": "BeAs2", "space_group": "C2/c", "share_of_atoms": 0.5, "formation_energy_eV_per_atom": -0.237, "structure_is_by_analogy": true}, {"formula": "BeBr2", "space_group": "Ibam", "share_of_atoms": 0.5, "formation_energy_eV_per_atom": -1.137, "structure_is_from": "the Materials Project"}], "energy_above_that_mixture_meV_per_atom": 26}, "structure": {"cell": {"a": 3.902, "b": 18.799, "c": 3.565}, "sites": [["Be", "4c", 0, 0.1026, 0.25], ["As", "4c", 0, 0.5432, 0.25], ["Br", "4c", 0, 0.8265, 0.25]], "relaxed_in": "r²SCAN+rVV10", "before_relaxation": {"source": "a calculated one from the Open Quantum Materials Database", "space_group": "P-1", "cell": {"a": 3.59, "b": 3.952, "c": 10.457, "alpha": 100, "beta": 91, "gamma": 90}, "sites": [["Be", "2i", 0.2399, 0.414, 0.3114], ["As", "2i", 0.2458, 0.9635, 0.4194], ["Br", "2i", 0.2665, 0.6466, 0.8187]]}}, "notes_on_the_results": {"notes": ["DFT reaches this structure both by itself and after a learned potential has taken the relaxation's first steps. No distortion of lower symmetry was looked for, except any that an order of spins or orbitals brings, so the crystal may be unstable against one.", "The crystal's relaxation began in space group P-1 with 6 atoms in the primitive cell, and ended within 0.03 Å of the higher symmetry of space group Cmcm.", "Through its 2 As and 2 Br, Be shares corners with 4 Be (Be–Br/As–Be 106 to 120°).", "The strongest bonds, judged by their lengths, form layers, and the shortest contact between those is Br–Br at 3.91 Å.", "No moments survive from a start with parallel spins.", "The band gap is direct, at the zone-boundary point k = (0, 1, 0). Here k is in the reciprocal axes of the conventional cell."]}, "run_times": {"relaxation_and_ground_state": ["The learned potential PET-MAD, first guess at the structure, which DFT may not use (6 atoms): 9 s on 4 vCPUs (AMD EPYC).", "r²SCAN+rVV10 single point, 2 runs (6 atoms, 72 k-points, spin-polarised): 14 to 15 s each on 4 vCPUs (Intel Xeon).", "r²SCAN+rVV10 relaxation, 2 runs (6 atoms): 9 s (72 k-points, 8 steps) and 13 s (320 k-points, 5 steps) on 16 vCPUs (Intel Xeon).", "r²SCAN+rVV10 relaxation, 2 runs (6 atoms, 48 k-points): 7 s (3 steps) and 15 s (7 steps) on 4 vCPUs (Intel Xeon).", "r²SCAN+rVV10 single point with band energies, 3 runs (6 atoms, 80 k-points): from 5 s (bands at 10 k-points) to 14 s (bands at 162 k-points) on 4 vCPUs (Intel Xeon), summing to 25 s.", "Together these used 12 vCPU-minutes."]}}